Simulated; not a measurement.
{"material": "amorphous Al₆₁Zr₂₅Ti₁₄ oxide", "nominal_atomic_percent": {"Al": 22.63, "O": 62.89, "Ti": 5.19, "Zr": 9.28}, "how_its_cells_were_made": "The learned potential PET-MAD-S 1.6 cooled 6 melts of about 97 atoms (starting temperature 3500 to 3800 K) at 76 to 84 K/ps, with its pressure corrected to DFT's, to 45% of their starting temperature, and then to 300 K in a few ps. VASP, in r²SCAN+rVV10 without spin, then relaxed each glass's atoms and volume at 0 K. Springs kept the hot anions from pairing. So fast a quench leaves more disorder than a real glass has, and the composition may really crystallise or unmix.", "cells": 6, "density": {"method": "The volume that VASP's r²SCAN+rVV10 gave after the learned potential's quench.", "known_error": "It was 4% from the measured density (root mean square) in 45 oxide glasses and dense films.", "g_per_cm3": 3.96}, "thermal_conductivity": {"method": "Calculated by the harmonic theory of Allen and Feldman, in r²SCAN+rVV10 without spin, by our plane-wave PAW DFT code. That relaxed each cell's atoms again at its volume, to 0.003 eV/Å, and found its force constants by perturbation theory, at 500 eV and Γ. They were interpolated to 4×4×4 wavevectors, with the long-ranged forces of the Born charges. A mode's diffusivity sums its couplings to the others by the heat flux, and we gave that sum's delta function a Gaussian's standard deviation of 1.4 to 1.5 meV, which is four spacings of the lower half of the modes. The modes have Bose–Einstein statistics, and the structure is frozen at every temperature. Anharmonicity, the long free paths of sound waves, any electrons' heat and a film's interfaces are left out.", "known_error": "It usually reads low, and it failed its check on films. For about 55 bulk oxide glasses at room temperature, it gave a median 0.8 of the measured value, and 0.65 to 1.1 for eight in ten. About a quarter of those were measured as diffusivities, which we multiplied by our own heat capacities. For 19 oxide and nitride films the median was 0.8 too, but that range was 0.5 to 1.6, and it predicted the changes between one laboratory's films no better than assuming none. In–Zn and In–Ga–Zn oxides read 0.45 to 0.75, and no oxide of Hf or Zr could be checked. Other temperatures are nearly unchecked, and the cold values can be much lower still, as Si₃N₄'s was at 100 K.", "numerical_tests": "In tests on three to fourteen oxide cells each, other k-points, a higher cutoff or HSE06 moved the value at 300 K by under 2%. Twice the atoms moved Al₂O₃'s by 2%, and SiO₂'s by −1 ± 8%. VASP's force constants, with our own sum, agreed within 3% in two cells.", "at_300_k_w_per_m_k": 1.19, "its_standard_error_over_the_cells": 0.04, "by_cell_at_300_k_w_per_m_k": {"1": 1.14, "2": 1.25, "3": 1.24, "4": 1.17, "5": 1.3, "6": 1.05}, "thermal_diffusivity_at_300_k_mm2_per_s": 0.478, "by_temperature_w_per_m_k": {"100 K": 0.487, "150 K": 0.744, "200 K": 0.942, "250 K": 1.09, "300 K": 1.19, "400 K": 1.33, "500 K": 1.41, "600 K": 1.46}}, "minimum_thermal_conductivity": {"method": "Cahill and Pohl's formula, for comparison, with the speeds of sound from Voigt's averages of VASP's r²SCAN+rVV10 elastic constants. For those a learned potential proposed how the ions follow a strain.", "known_error": "For about 75 oxides and nitrides, the value at 300 K was a median 1.0 times the measured one, and 0.7 to 1.6 for eight in ten. Such cells' Young's moduli average about a fifth under the measured ones, so the speeds are probably a tenth low.", "longitudinal_and_transverse_speeds_km_per_s": [6.88, 3.74], "at_300_k_w_per_m_k": 1.3, "at_high_temperature_w_per_m_k": 1.6}, "thermodynamics": {"method": "Our harmonic sums over the same r²SCAN+rVV10 modes of our DFT code, at constant volume.", "known_error": "They weren't checked against measurements. They leave out anharmonicity, expansion, the glass transition and the configurational entropy.", "heat_capacity_j_per_g_k": {"100 K": 0.2, "150 K": 0.341, "200 K": 0.461, "250 K": 0.557, "300 K": 0.63, "400 K": 0.729, "500 K": 0.787, "600 K": 0.823}, "vibrational_entropy_at_300_k_j_per_k_and_mole_of_atoms": 15.1, "zero_point_energy_mev_per_atom": 82.5}, "vibrations": {"method": "Our sums over the same harmonic r²SCAN+rVV10 modes and Allen–Feldman diffusivities of our DFT code, with the cells pooled. A participation ratio is 1 where all atoms share a mode's energy equally.", "known_error": "They weren't checked against measurements. In four cells of various glasses, VASP's wavenumbers agreed within about 5 cm⁻¹ (root mean square). So small a cell describes the lowest band poorly, and overstates a localised mode's participation ratio.", "columns": ["per cent of the modes", "their mean diffusivity in mm²/s", "per cent of the conductivity at 300 K", "their mean participation ratio at Γ", "per cent of the infrared intensity at Γ, by the Born charges of every cell"], "by_wavenumber_per_cm": {"0 to 100": [3.7, 1.003, 11.1, 0.25, 0.7], "100 to 200": [12.8, 0.602, 22.4, 0.37, 3.2], "200 to 300": [15.5, 0.507, 21.3, 0.46, 8.2], "300 to 400": [15.2, 0.468, 17.3, 0.49, 14.8], "400 to 500": [13.6, 0.405, 11.6, 0.45, 18.0], "500 to 600": [12.2, 0.342, 7.4, 0.4, 19.0], "600 to 700": [10.4, 0.294, 4.4, 0.36, 19.1], "700 to 800": [8.6, 0.287, 2.8, 0.28, 9.2], "800 to 900": [6.2, 0.257, 1.5, 0.19, 5.9], "900 to 1000": [1.8, 0.184, 0.2, 0.08, 1.6], "1000 to 1100": [0.1, 0.034, 0.0, 0.02, 0.2]}}, "dielectric_response": {"method": "Perturbation theory in r²SCAN+rVV10 by our DFT code, on a shifted 2×2×2 mesh, with the ions' part from the harmonic modes at Γ. One soft mode can dominate that part in a cell, so these are medians over every cell.", "known_error": "These weren't themselves checked against measurements. In 356 oxide cells both constants were a median 2% above those of a method in VASP, whose static constant erred by about 25% against measured oxides. That one was 1.6 to 1.8 times too high for five of nine films with much La or Zr, and only 0.4 to 0.6 of the four highest measured constants, those of Nb₂O₅, SrTa₂O₆, LaLuO₃ and a bismuth borate.", "electronic_dielectric_constant": 3.71, "static_dielectric_constant": 14.2, "mean_born_charges_e": {"Al": 2.96, "O": -2.16, "Ti": 4.41, "Zr": 4.86}}, "run_times": ["r²SCAN+rVV10 relaxation, perturbation theory with a field and Allen–Feldman sums in our DFT code, 6 runs (97 atoms): 378 to 473 s each on 16 vCPUs (AMD EPYC)."]}